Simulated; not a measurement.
{"formula": "MgIrGe", "space_group": "Pnma", "property": "Bader charges", "method": {"name": "r²SCAN, with Bader's analysis of the density", "program": "our DFT code", "known_error": "In our tests on over 100 crystals, our DFT code's and VASP's mean charges of an element differed by 0.01 e in the median, and by about 0.3 e at most, in perchlorates, where our DFT code's match a calculation with all the electrons."}, "notes": ["A Bader charge is not an oxidation state: in a salt it's usually smaller, and in an alloy it also counts how the atoms share the space.", "Our own script averages the atoms' charges, and gives any maximum of the density on a bond between two like atoms of a non-metal or metalloid to those atoms.", "Electrons between the atoms, as in an electride, count as an atom's unless the density has a maximum there.", "The values leave out spin–orbit coupling."], "structure": {"cell": {"a": 6.629, "b": 4.115, "c": 7.181}, "sites": [["Mg", "4c", 0.0156, 0.25, 0.1685], ["Ir", "4c", 0.1594, 0.25, 0.541], ["Ge", "4c", 0.2922, 0.25, 0.8631]], "relaxed_in": "r²SCAN", "starting_structure": "a calculated one, made by putting other elements into a structure from the Materials Project or the Crystallography Open Database and relaxing it with the learned potential PET-OMat"}, "values": {"mean_charges_e": {"Mg": 1.64, "Ir": -1.55, "Ge": -0.08}, "mean_basin_volumes_Å3": {"Mg": 5.8, "Ir": 25.7, "Ge": 17.5}}, "ground_state": {"method": "r²SCAN", "program": "our DFT code", "energy_above_hull_meV_per_atom": 0, "magnetic_order": "none"}, "run_times": {"this_property": ["Our DFT code, r²SCAN single point with Bader charges (12 atoms, 450 k-points): 63 s on 4 vCPUs (AMD EPYC)."]}}